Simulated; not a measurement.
{"formula": "Rb3BiSc2Se6", "space_group": "C2/m", "property": "relaxed structure and formation energy", "method": {"name": "r²SCAN+rVV10", "program": "dft"}, "notes": ["A learned potential took the relaxation's first steps, and DFT finished it. No distortion of lower symmetry was looked for, except any that an order of spins or orbitals brings, so the crystal may be unstable against one.", "The values with spin–orbit coupling rest on a further run, with no atom moved. All the others leave it out. In our tests on four compounds of Pb, formation energies lay 0.12 eV per atom below measured enthalpies on average without the coupling, and 0.03 below with it.", "The hull is built from a list of measured and predicted phases of these elements, in the same method. Most of those were relaxed by a learned potential and then loosely by DFT, which in a few left the potential's cell as it was.", "In our tests the cohesive energies of 22 transition metals missed by 0.4 eV per atom on average, and a compound carries its elements' errors in proportion.", "Without spin–orbit coupling, which lowers free atoms of Tl, Pb, Bi and Po, the cohesive energy is too high.", "A label such as Rb1 counts that element's sites, in the structure's order.", "The formation energy is relative to bcc Rb, rhombohedral Bi, hcp Sc (ferromagnetic in r²SCAN+rVV10, unlike the real metal; the moments lower that metal by about 40 meV per Sc atom) and trigonal Se.", "Our list of phases has no other structure of this formula, so none was compared.", "Without spin–orbit coupling, the gap in r²SCAN+rVV10 of a compound of Pb, Bi or Po can be far wider than the real one, as it is in PbTe and Bi₂Te₃.", "With spin–orbit coupling a gap in r²SCAN+rVV10 is usually too narrow, so it needn't be nearer the real one than the gap without."], "structure": {"cell": {"a": 7.117, "b": 12.319, "c": 8.191, "beta": 106.84}, "sites": [["Rb", "2a", 0, 0, 0], ["Rb", "4g", 0, 0.3394, 0], ["Bi", "2d", 0, 0.5, 0.5], ["Sc", "4h", 0, 0.1673, 0.5], ["Se", "4i", 0.211, 0, 0.6906], ["Se", "8j", 0.2407, 0.3238, 0.6931]], "relaxed_in": "r²SCAN+rVV10", "before_relaxation": {"source": "a calculated one from the Alexandria database", "space_group": "C2/m", "cell": {"a": 7.207, "b": 12.481, "c": 8.284, "beta": 106.88}, "sites": [["Rb", "2a", 0, 0, 0], ["Rb", "4g", 0, 0.3384, 0], ["Bi", "2d", 0, 0.5, 0.5], ["Sc", "4h", 0, 0.1673, 0.5], ["Se", "4i", 0.2102, 0, 0.6891], ["Se", "8j", 0.2401, 0.3236, 0.6909]]}}, "values": {"formation_energy_eV_per_atom": -1.546, "energy_above_hull_meV_per_atom": 5, "cohesive_energy_eV_per_atom": 4.02, "band_gap_eV": 2.31, "gap_is_direct": false, "least_direct_gap_eV": 2.57, "density_g_per_cm3": 4.97, "volume_Å3_per_atom": 28.64, "magnetic_order": "none", "formation_energy_with_spin_orbit_eV_per_atom": -1.519, "band_gap_with_spin_orbit_eV": 2.14, "least_direct_gap_with_spin_orbit_eV": 2.16, "dimensions_of_bonding": 3, "is_polar": false, "nearest_neighbours_Å": {"Sc–Se": 2.75, "Bi–Se": 2.92, "Rb–Se": 3.3}, "neighbours": {"Rb1": "6 Se (2 at 3.30 and 4 at 3.43 Å)", "Rb2": "6 Se (2 at 3.33, 2 at 3.40 and 2 at 3.43 Å)", "Bi": "6 Se (2 at 2.92 and 4 at 2.93 Å) [BiSe₆ octahedron, angles 84 to 96°]", "Sc": "6 Se (4 at 2.75 and 2 at 2.76 Å) [ScSe₆ octahedron, angles 83 to 93°]", "Se1": "2 Sc at 2.75 Å, 1 Bi at 2.92 Å and 3 Rb (1 at 3.30 and 2 at 3.40 Å)", "Se2": "2 Sc at 2.75 and 2.76 Å, 1 Bi at 2.93 Å and 3 Rb (1 at 3.33 and 2 at 3.43 Å)"}, "shortest_distances_of_other_pairs_Å": {"Rb–Rb": 3.96}, "lowest_mixture_of_other_formulas": [{"formula": "RbScSe2", "space_group": "R-3m", "share_of_atoms": 0.667, "formation_energy_eV_per_atom": -1.867, "structure_is_by_analogy": true}, {"formula": "RbBiSe2", "space_group": "R-3m", "share_of_atoms": 0.333, "formation_energy_eV_per_atom": -0.917, "structure_is_by_analogy": true}], "energy_above_that_mixture_meV_per_atom": 5}, "notes_on_the_results": {"notes": ["Through its 6 Se, Bi shares edges with 6 Sc. Through its 6 Se, Sc shares edges with 3 Bi and 3 Sc. That count leaves out Rb.", "No moments survive from a start with parallel spins.", "The band gap is indirect, from a point near k = (0.21, 0.04, −0.09) to the zone-boundary point k = (0, 1, 0). The least direct gap lies at a point near k = (0.27, 0.12, −0.27). Here k is in the reciprocal axes of the conventional cell."], "on_the_method": {"known_error": "On compounds with a large volume per atom in our tests, it missed measured formation enthalpies by 0.06 eV per atom and volumes by 1.7% on average. Its competing phases and elements may have used any of our builds. Put on one zero, their energies agreed within 0.13 meV per atom in nine of ten, but about one magnetic run in fifty ended in another state."}}, "run_times": {"relaxation_and_ground_state": ["The learned potential PET-MAD, first guess at the structure, which DFT may not use (12 atoms): 9 s on 4 vCPUs (AMD EPYC).", "r²SCAN+rVV10 single point, 2 runs (12 atoms): 12 s (3×3×3 k-mesh) and 20 s (24 k-points, spin-polarised) on 4 vCPUs (Intel Xeon).", "r²SCAN+rVV10 single point (12 atoms, 108 k-points): 11 s on 16 vCPUs (Intel Xeon).", "r²SCAN+rVV10 relaxation (12 atoms, 24 k-points, 5 steps): 12 s on 16 vCPUs (Intel Xeon).", "r²SCAN+rVV10 single point with band energies, 3 runs (12 atoms, 24 k-points): from 9 s (bands at 78 k-points) to 10 s (bands at 51 k-points) on 16 vCPUs, summing to 29 s.", "r²SCAN+rVV10+SOC single point with band energies, 2 runs (12 atoms, 3×3×3 k-mesh): 9 s (bands at 13 k-points) and 44 s (with a search for the band edges over many further k-points) on 16 vCPUs.", "Together these used 31 vCPU-minutes."]}}